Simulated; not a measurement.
{"formula": "CsTmZnSe3", "space_group": "Cmcm", "property": "quasiparticle band gap", "method": {"name": "G₀W₀ from r²SCAN, without phonons or spin–orbit coupling", "program": "our DFT code", "known_error": "In our tests on six semiconductors with 4f electrons in the core, G₀W₀ from r²SCAN missed the measured optical gap by up to 0.5 eV, either way."}, "notes": ["The 4f electrons of Tm are held in the core, so this is the gap between the other bands, and any 4f level inside it is missed. There is no harder PAW file with that core, so every run has the usual one for Tm.", "Excitons absorb light below this gap: by some tens of meV in a covalent semiconductor, by up to several tenths of an eV in an oxide, and by 1 to 4 eV where molecular ions or separate groups, such as NO₂⁻ or VO₄³⁻, hold them.", "Our DFT code gives the quasiparticle levels, and our own scripts extrapolate them in plane waves and k-points and interpolate them onto a denser mesh of k-points.", "Coordinates of k are in the reciprocal axes of the conventional cell.", "The remaining notes are on the crystal's structure and ground state.", "Tm is calculated as trivalent, with its 4f electrons held in the core, so their moment and levels are left out. Its PAW file is pslibrary's, regenerated with an added f projector that was set by agreement with VASP.", "Tm's empty 4f level may really lie below the conduction band, and narrow the gap."], "caution": "Some of these results are doubtful; see the notes after them.", "values": {"band_gap_eV": 3.87, "gap_type": "indirect, but nearly direct", "valence_top_at": "Γ", "conduction_bottom_at": "zone-boundary point k = (0, 1, 0)", "least_direct_gap_eV": 3.9, "least_direct_gap_at": "Γ", "numerical_error_eV": 0.06, "quasiparticle_weight_at_valence_top": 0.79, "quasiparticle_weight_at_conduction_bottom": 0.81, "gap_between_the_same_states_in_r²SCAN_eV": 2.63, "gap_between_the_same_states_with_bare_exchange_eV": 9.0}, "structure": {"cell": {"a": 4.08, "b": 15.806, "c": 10.761}, "sites": [["Cs", "4c", 0, 0.2583, 0.25], ["Tm", "4a", 0, 0, 0], ["Zn", "4c", 0, 0.5407, 0.25], ["Se", "4c", 0, 0.946, 0.25], ["Se", "8f", 0, 0.3822, 0.5556]], "relaxed_in": "r²SCAN+rVV10", "starting_structure": "a measured one from the Crystallography Open Database"}, "ground_state": {"method": "r²SCAN+rVV10", "program": "our DFT code", "energy_above_hull_meV_per_atom": 0, "band_gap_eV": 2.59, "magnetic_order_without_4f_moments": "none"}, "notes_on_the_results": {"notes": ["G₀W₀ starts from r²SCAN without rVV10, whose gap on this structure is 2.63 eV.", "Other k-points, in another valley or along a flat band, lie so near an edge in energy that whether the gap is direct is too close to tell. Taken at face value, the conduction band is 0.03 eV higher at Γ than at the zone-boundary point k = (0, 1, 0).", "On 24 k-points, with the screening and the empty bands cut off at 100 eV, G₀W₀'s gap is an unconverged 3.59 eV. Extrapolating the mesh, from 10 and 24 points, changes that by +0.02 eV. Extrapolating the basis, by runs with harder PAW files and cutoffs of up to 260 eV on a coarser mesh, and by a remainder that is fitted to higher cutoffs in small cells, changes it by +0.26 eV. The numerical error is about ±0.06 eV, mostly from the basis."]}, "run_times": {"this_property": ["Our DFT code, G₀W₀@r²SCAN quasiparticle energies with their ground state, 3 runs (12 atoms): from 43 s (4 k-points, 868 bands, 100 eV screening cutoff) to 92 s (4 k-points, 936 bands, 105 eV screening cutoff) on 4 vCPUs (Intel Xeon), summing to 3.7 min.", "Our DFT code, G₀W₀@r²SCAN quasiparticle energies with their ground state, 2 runs (12 atoms): 44 s (24 k-points, 868 bands, 100 eV screening cutoff) and 65 s (4 k-points, 1,758 bands, 165 eV screening cutoff) on 16 vCPUs (Intel Xeon).", "Our DFT code, G₀W₀@r²SCAN quasiparticle energies with their ground state (12 atoms, 4 k-points, 3,391 bands, 260 eV screening cutoff): 86 s on 60 vCPUs (Intel Xeon).", "Our DFT code, r²SCAN+rVV10 single point with band energies (12 atoms, 48 k-points, bands at 6 k-points): 17 s on 4 vCPUs (Intel Xeon).", "Together these used 2.2 vCPU-hours."]}}